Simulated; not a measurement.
{"formula": "LiAgTiF6", "space_group": "P-31c", "property": "effective masses", "method": {"name": "r²SCAN without spin–orbit coupling or phonons, as the bare bands' conductivity masses, averaged over each edge's carriers at 300 K", "program": "The DFT code and BoltzTraP2 26.3.1"}, "notes": ["A carrier's mass is the harmonic mean over directions.", "The distance to the next band is the least at one k-point, among the states within 0.1 eV of the edge.", "Coordinates of k are in the reciprocal axes of the conventional cell.", "The remaining notes are on the crystal's structure and ground state.", "r²SCAN puts Cu's and Ag's filled d levels too high, so such a compound's gap is typically 1 to 2 eV too narrow, and can close."], "caution": "Some of these results are doubtful; see the notes after them.", "structure": {"cell": {"a": 5.167, "c": 10.257}, "sites": [["Li", "2c", "1/3", "2/3", 0.25], ["Ag", "2b", 0, 0, 0], ["Ti", "2d", "2/3", "1/3", 0.25], ["F", "12i", 0.0197, 0.3825, 0.6469]], "relaxed_in": "r²SCAN", "starting_structure": "a calculated one from the Alexandria database"}, "values": {"electron_mass_mₑ": 21, "electron_masses_by_direction_mₑ": {"in the ab plane": 31, "along c": 13}, "electron_density_of_states_mass_mₑ": 20, "effective_density_of_conduction_states_at_300_K_per_cm3": 2.2e+21, "conduction_bottom_at": "near k = (0.33, 0.33, 0.47)", "distance_to_the_next_conduction_band_eV": 0.0, "hole_mass_mₑ": 8.9, "hole_masses_by_direction_mₑ": {"in the ab plane": 11, "along c": 6.7}, "hole_density_of_states_mass_mₑ": 14, "effective_density_of_valence_states_at_300_K_per_cm3": 1.3e+21, "valence_top_at": "M", "distance_to_the_next_valence_band_eV": 0.0}, "ground_state": {"method": "r²SCAN", "program": "dft", "energy_above_hull_meV_per_atom": 9, "magnetic_order": "none"}, "notes_on_the_results": {"on_the_method": {"known_error": "We have no test on bands as narrow as its electrons' and holes', whose masses depend strongly on the functional, and whose real carriers often hop as small polarons."}}, "run_times": {"this_property": ["r²SCAN single point with band energies, 2 runs (18 atoms, 48 k-points): 6 s (bands at 1 k-point) and 12 s (bands at 35 k-points) on 4 vCPUs (AMD EPYC).", "r²SCAN single point with band energies, 4 runs (18 atoms, 48 k-points): from 4 s (bands at 58 k-points) to 21 s (bands at 320 k-points) on 16 vCPUs, summing to 57 s.", "BoltzTraP2, band interpolation and Boltzmann transport (18 atoms, 10 bands, 245 irreducible k-points): 8 s on 4 vCPUs (Intel Xeon).", "Together these used 17 vCPU-minutes."]}}